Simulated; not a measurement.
{"formula": "Sr4AlSn3", "space_group": "Pmm2", "property": "Mössbauer parameters", "of": {"nucleus": "119Sn"}, "method": {"name": "r²SCAN", "program": "dft", "known_error": "In our tests its isomer shifts missed 27 measured ones by 0.12 mm/s on average, and its splittings were typically a quarter off, and too large for tin(II)."}, "notes": ["The parameters are for atoms at rest. Velocities are for the γ ray of 23.87 keV. The splitting has the sign of eQVzz, for the excited level's tabulated quadrupole moment Q of −132 mb (Stone, IAEA, INDC(NDS)-0833, 2021). A site's number counts its element's sites in the structure's order.", "The isomer shift is against CaSnO₃ or SnO₂, from the density at the nucleus by a straight line that is fitted to the measured shifts of 27 sites. How well it ranks similar crystals hasn't been tested.", "Spin–orbit coupling is left out, which can move the gradients at and beside Sn. In our tests it moved some heavy elements' by next to nothing, and Bi's in Bi₂Se₃ by over half.", "Where the asymmetry is near 1, the signs and Vzz's axis say little."], "values": {"sites": {"Sn1": {"isomer_shift_mm_per_s": 1.97, "quadrupole_splitting_mm_per_s": 1.64, "Vzz_1e21_V_per_m2": -18.8, "asymmetry": 0.57, "Vzz_axis": "along b"}, "Sn2": {"isomer_shift_mm_per_s": 1.85, "quadrupole_splitting_mm_per_s": 0.54, "Vzz_1e21_V_per_m2": -5.72, "asymmetry": 0.92, "Vzz_axis": "along b"}, "Sn3": {"isomer_shift_mm_per_s": 1.99, "quadrupole_splitting_mm_per_s": 1.67, "Vzz_1e21_V_per_m2": -19.1, "asymmetry": 0.58, "Vzz_axis": "along b"}}, "mean_isomer_shift_mm_per_s": 1.94}, "structure": {"cell": {"a": 4.545, "b": 5.03, "c": 12.088}, "sites": [["Sr", "1a", 0, 0, 0], ["Sr", "1b", 0, 0.5, 0.4963], ["Sr", "1c", 0.5, 0, 0.7232], ["Sr", "1d", 0.5, 0.5, 0.2253], ["Al", "1a", 0, 0, 0.2922], ["Sn", "1b", 0, 0.5, 0.7838], ["Sn", "1c", 0.5, 0, 0.4322], ["Sn", "1d", 0.5, 0.5, 0.9377]], "relaxed_in": "r²SCAN", "starting_structure": "a guess, made by putting other elements into a known structure and scaling its cell"}, "ground_state": {"method": "r²SCAN", "program": "dft", "energy_above_hull_meV_per_atom": 28, "magnetic_order": "none"}, "notes_on_the_results": {"notes": ["By Löwdin's projections, Sn1's valence shell holds 1.34 s and 3.00 p electrons, of which the p orbital along the axis of Vzz holds 1.20 electrons, and the two across it 0.90 each on average; Sn2's valence shell holds 1.28 s and 3.13 p electrons, of which the p orbital along the axis of Vzz holds 1.15 electrons, and the two across it 0.99 each on average; Sn3's valence shell holds 1.34 s and 2.99 p electrons, of which the p orbital along the axis of Vzz holds 1.20 electrons, and the two across it 0.89 each on average. These counts move charge from anions to cations, so they compare only between sites with like neighbours, and to about 0.03 electron. In our tests such counts followed large changes of a gradient, but not always those of about 10%. In a few test crystals an s electron was worth about +3.6 mm/s of shift, and a p electron −0.4."]}, "run_times": {"this_property": ["r²SCAN single point with electric field gradients, 2 runs (8 atoms): 16 s (704 k-points) and 27 s (1,430 k-points) on 16 vCPUs (AMD EPYC).", "r²SCAN single point (8 atoms, 336 k-points): 47 s on 4 vCPUs (AMD EPYC).", "Together these used 15 vCPU-minutes."]}}